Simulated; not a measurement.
{"material": "amorphous SiO₂/largely crystalline HfO₂ with an oxide layer of 50% Tm and 50% Y", "family": "dipole layers between amorphous silica and largely crystalline hafnia", "design": {"dopant": "Y", "codopant": "Tm", "share": 50}, "added_cations_1e14_per_cm2": {"Tm": 3.63, "Y": 3.63}, "method": "Learned potentials made this structure. NEP89 quenched the two films, and PET-MAD relaxed them, and then, with every mass set to 25 u, melted the middle of the stack at 5000 K, held it at 3200 K for 4.5 ps, cooled it to 1400 K in 9 ps and then to 100 K, and relaxed it. r²SCAN in our DFT code at 500 eV (PAW, Γ point, dipole correction) then relaxed it for up to 12 steps, towards 0.12 eV/Å. Atoms tagged 0 stayed where the potentials put them, and those tagged 2 moved as one body. The undoped stacks' and crystalline oxides' values were calculated beforehand in our DFT code, with the same PAW files. A threshold shift is the vacuum step of a blank, which is the same stack with a layer of HfO₂, less this stack's. The learned potential is poor for open 4f shells, so it melted Lu in place of Tm, and only the DFT relaxation tells the two apart. There Tm is trivalent, with its 4f electrons held in the core, so their levels are left out of the gap.", "check_against_measurements": "This method missed its check: for six elements, differences between mean shifts were 0.32 V off, where 0.25 was allowed and predicting no change gives 0.44. That supports a large change's direction, and not its size. The other quantities are unchecked. No measured shift was compared for Tm. Measured with Y alone, in other stacks: −0.14 V for 0.1 nm of its oxide, and −0.22 V for 0.7 nm (Zheng et al., IEEE Transactions on Electron Devices, 2022).", "limits": "There is no silicon channel, gate metal or fixed charge, and the layer was put at the interface by hand. The potentials have no explicit long-range electrostatics. PET-MAD's energies favour large dipoles more than r²SCAN's do, so it probably exaggerates differences between layers. The slab's free faces can set its gap. The melt's height is fixed by an assumed volume for each oxide, which the added thickness mostly repeats.", "note": "This is one small glass. Its step scatters from glass to glass by 0.6 to 1.2 V, depending on the layer, so only the mean of many is a prediction. A state's shares are as our DFT code divides it among the atoms, and another division would give other shares.", "caution": "Some of these results are doubtful; see the notes after them.", "zero_of_the_shifts": "The blank only adds HfO₂ to HfO₂, which should shift nothing, yet its vacuum step lies 0.26 ± 0.05 V from that of the stack with no layer, for an unknown cause. So the zero of these shifts is unsure by about that much, and those from the blank were mostly more negative than the measured ones.", "threshold_shift_of_all_cells_V": {"mean": -0.305, "standard_error": 0.077, "cells": 127, "mean_from_the_stack_with_no_layer": -0.043}, "r2SCAN": {"vacuum_step_hafnia_less_silica_eV": -2.247, "slab_gap_eV": 3.576, "highest_filled_state_shares": {"O": 0.95, "Si": 0.02, "Hf": 0.0, "Y": 0.0, "Tm": 0.03}, "lowest_empty_state_shares": {"O": 0.39, "Si": 0.0, "Hf": 0.6, "Y": 0.01, "Tm": 0.0}, "threshold_shift_V": 0.833, "largest_force_left_eV_per_angstrom": 0.261, "dopants": {"Tm": {"effective_coordination_number": 4.85, "oxygen_bond_angstrom": 2.192, "share_of_its_oxygens_on_Si": 0.5, "share_of_its_oxygens_on_Hf": 0.56}, "Y": {"effective_coordination_number": 5.19, "oxygen_bond_angstrom": 2.302, "share_of_its_oxygens_on_Si": 0.28, "share_of_its_oxygens_on_Hf": 0.72}}, "Si_O_Si_bridges": 42, "oxygens_on_one_Si": 12, "O_O_bonds": 0}, "structure_from_the_learned_potentials": {"cell_angstrom": [10.5, 10.5, 29.0], "elements": "O O O O O Si Si O Si Si Si O Si Si O O O Si O Si Si O O Si Si Si O O O O O Si O O O O O O O O Si O O O Si O O O O O O O O Si O O O Si Si O Si Si Si O Si O Si O O O O O Hf O O O Hf O Hf O O O O O O O Hf O O O Hf Hf O O O O Hf O O O O O O Hf Hf O Hf O Hf O O Hf O O Hf Hf O O Hf O Hf O Hf O Hf O Hf O O Hf O Hf O O Hf O O O O O O O Hf Hf O Y Tm O O O O Tm O O O Y O Y O Y O O Tm Tm", "tags": "10101100000011110010110100110001001100111010000101011100101101001011011021122222121211221221222121211111111222211122211221121112221212122121121111111111111111111111", "positions_angstrom": [[10.005, 7.888, 10.734], [6.463, 9.793, 5.206], [9.016, 4.548, 10.259], [7.145, 3.904, 5.587], [6.896, 4.772, 12.299], [9.379, 0.844, 8.977], [5.062, 9.721, 6.044], [4.737, 3.018, 6.13], [2.286, 0.317, 6.124], [1.471, 7.931, 7.393], [6.609, 5.971, 8.48], [3.157, 4.156, 7.86], [2.197, 5.474, 12.1], [10.108, 7.271, 12.215], [1.347, 8.158, 8.966], [3.683, 6.018, 12.319], [5.326, 6.929, 8.105], [5.747, 4.28, 6.322], [9.9, 8.449, 13.317], [3.699, 2.698, 7.32], [0.578, 8.923, 10.143], [5.228, 2.236, 11.112], [3.79, 0.089, 5.488], [6.224, 1.705, 12.319], [8.681, 3.822, 6.155], [6.807, 9.943, 8.474], [10.183, 10.184, 9.732], [4.387, 8.737, 11.384], [4.597, 8.189, 5.935], [6.177, 4.528, 7.873], [0.676, 4.201, 8.499], [4.011, 1.915, 10.082], [8.748, 3.639, 7.775], [8.982, 10.395, 5.267], [8.895, 6.196, 12.205], [6.904, 6.013, 10.078], [1.889, 9.407, 6.836], [8.011, 6.479, 7.759], [9.822, 2.215, 9.686], [7.744, 0.705, 8.966], [2.16, 4.169, 9.233], [4.516, 2.015, 8.539], [4.126, 2.505, 20.129], [9.978, 0.842, 7.483], [9.97, 1.032, 5.868], [5.452, 10.163, 7.584], [8.366, 7.775, 5.444], [2.684, 2.868, 10.087], [2.732, 6.909, 7.141], [1.69, 9.27, 11.258], [0.962, 0.732, 5.26], [1.682, 10.208, 15.788], [3.482, 0.444, 10.452], [3.168, 9.827, 11.582], [9.45, 2.54, 5.508], [2.49, 1.681, 6.998], [6.686, 8.034, 12.378], [7.912, 9.303, 5.785], [5.971, 9.108, 11.401], [6.481, 9.164, 9.856], [9.066, 6.73, 6.499], [7.947, 5.348, 11.178], [4.341, 6.862, 6.795], [4.889, 5.607, 5.89], [2.122, 1.06, 16.539], [9.337, 5.275, 5.817], [9.709, 3.697, 9.07], [3.246, 10.284, 13.107], [0.046, 7.358, 6.829], [2.057, 5.246, 10.446], [1.057, 6.611, 12.478], [7.828, 9.237, 7.419], [9.524, 9.393, 22.254], [1.543, 5.54, 19.677], [9.463, 0.777, 17.988], [0.137, 0.643, 21.974], [6.855, 7.643, 23.345], [5.704, 2.393, 23.784], [4.265, 2.391, 22.264], [2.896, 9.385, 23.726], [9.404, 9.641, 20.125], [0.452, 5.894, 23.79], [3.698, 1.321, 16.174], [5.705, 5.896, 23.784], [4.372, 5.702, 20.176], [3.205, 7.466, 18.504], [6.856, 4.144, 23.35], [2.895, 5.888, 23.738], [9.651, 3.676, 15.062], [0.137, 4.141, 21.977], [9.521, 2.393, 22.256], [1.648, 7.669, 19.7], [2.859, 0.642, 21.779], [5.384, 4.141, 21.968], [2.896, 2.384, 23.743], [0.034, 7.776, 18.614], [9.523, 5.893, 22.253], [6.079, 9.046, 15.069], [0.452, 2.39, 23.794], [5.284, 0.622, 18.491], [2.716, 4.851, 17.024], [1.089, 2.257, 16.173], [7.545, 5.545, 15.147], [3.681, 6.588, 16.6], [10.447, 4.124, 19.567], [4.38, 9.298, 20.198], [8.617, 7.503, 19.364], [5.386, 7.639, 21.958], [4.267, 5.889, 22.263], [2.862, 7.629, 21.778], [8.143, 2.397, 23.722], [5.297, 7.585, 19.448], [6.998, 2.662, 19.179], [9.707, 4.042, 17.751], [1.604, 7.638, 23.363], [1.602, 4.138, 23.37], [8.112, 4.143, 21.765], [9.462, 5.827, 20.198], [6.822, 7.336, 15.977], [8.112, 0.647, 21.765], [6.853, 0.644, 23.347], [6.842, 6.164, 19.743], [0.266, 0.583, 19.504], [8.143, 9.394, 23.714], [3.049, 4.287, 19.15], [1.572, 2.96, 19.31], [9.162, 5.359, 16.324], [2.86, 4.131, 21.786], [0.453, 9.391, 23.791], [4.269, 9.39, 22.256], [7.489, 2.511, 16.147], [1.604, 0.639, 23.365], [2.088, 0.768, 18.167], [0.14, 7.644, 21.969], [6.162, 4.298, 19.873], [5.704, 9.393, 23.777], [8.144, 5.897, 23.717], [1.702, 9.695, 19.98], [8.114, 7.641, 21.762], [2.72, 7.873, 15.528], [9.717, 2.266, 20.201], [5.382, 0.643, 21.962], [9.405, 1.887, 16.236], [3.596, 0.559, 19.567], [5.001, 4.177, 18.216], [0.377, 8.402, 15.325], [1.326, 4.221, 15.165], [5.435, 7.357, 17.471], [6.978, 8.784, 19.296], [9.166, 0.482, 14.956], [6.284, 0.016, 12.222], [7.956, 9.552, 13.949], [7.774, 2.146, 12.314], [0.328, 6.132, 15.649], [8.586, 8.226, 15.509], [7.478, 0.502, 19.532], [1.898, 4.308, 13.195], [3.91, 9.798, 14.994], [5.083, 6.37, 15.109], [5.599, 2.337, 17.16], [8.179, 6.683, 17.549], [5.756, 2.223, 13.794], [5.525, 6.293, 13.0], [7.568, 3.438, 13.991]]}, "structure_after_r2SCAN": {"cell_angstrom": [10.5, 10.5, 29.0], "elements": "O O O O O Si Si O Si Si Si O Si Si O O O Si O Si Si O O Si Si Si O O O O O Si O O O O O O O O Si O O O Si O O O O O O O O Si O O O Si Si O Si Si Si O Si O Si O O O O O Hf O O O Hf O Hf O O O O O O O Hf O O O Hf Hf O O O O Hf O O O O O O Hf Hf O Hf O Hf O O Hf O O Hf Hf O O Hf O Hf O Hf O Hf O Hf O O Hf O Hf O O Hf O O O O O O O Hf Hf O Y Tm O O O O Tm O O O Y O Y O Y O O Tm Tm", "tags": "10101100000011110010110100110001001100111010000101011100101101001011011021122222121211221221222121211111111222211122211221121112221212122121121111111111111111111111", "positions_angstrom": [[9.826, 7.802, 10.685], [6.463, 9.793, 5.206], [9.113, 4.562, 10.2], [7.145, 3.904, 5.587], [6.966, 4.392, 12.029], [9.329, 0.832, 8.956], [5.062, 9.721, 6.044], [4.737, 3.018, 6.13], [2.286, 0.317, 6.124], [1.471, 7.931, 7.393], [6.609, 5.971, 8.48], [3.157, 4.156, 7.86], [2.199, 5.545, 11.98], [9.98, 7.189, 12.174], [1.261, 8.129, 8.959], [3.646, 6.163, 12.24], [5.326, 6.929, 8.105], [5.747, 4.28, 6.322], [9.67, 8.312, 13.302], [3.699, 2.698, 7.32], [0.405, 8.839, 10.103], [4.832, 1.974, 11.184], [3.79, 0.089, 5.488], [5.899, 1.361, 12.231], [8.681, 3.822, 6.155], [6.807, 9.943, 8.474], [10.027, 10.114, 9.713], [4.172, 8.645, 10.996], [4.597, 8.189, 5.935], [6.177, 4.528, 7.873], [0.676, 4.201, 8.499], [3.777, 1.787, 9.973], [8.748, 3.639, 7.775], [8.982, 10.395, 5.267], [8.791, 6.084, 12.184], [6.894, 5.973, 10.067], [1.889, 9.407, 6.836], [8.011, 6.479, 7.759], [9.81, 2.186, 9.681], [7.696, 0.737, 8.925], [2.152, 4.179, 9.189], [4.516, 2.015, 8.539], [4.021, 2.293, 19.607], [9.978, 0.842, 7.483], [9.97, 1.032, 5.868], [5.452, 10.163, 7.584], [8.366, 7.775, 5.444], [2.539, 2.827, 10.017], [2.732, 6.909, 7.141], [1.485, 9.175, 11.246], [0.962, 0.732, 5.26], [1.352, 9.919, 15.394], [3.142, 0.319, 10.098], [2.988, 9.742, 11.299], [9.45, 2.54, 5.508], [2.49, 1.681, 6.998], [6.458, 7.792, 12.19], [7.912, 9.303, 5.785], [5.744, 8.88, 11.241], [6.487, 9.115, 9.822], [9.066, 6.73, 6.499], [7.965, 5.242, 11.077], [4.341, 6.862, 6.795], [4.889, 5.607, 5.89], [1.902, 0.766, 16.057], [9.337, 5.275, 5.817], [9.74, 3.659, 9.032], [3.201, 10.287, 12.778], [0.046, 7.358, 6.829], [2.134, 5.309, 10.338], [0.951, 6.555, 12.374], [7.828, 9.237, 7.419], [9.305, 9.137, 21.712], [1.338, 5.241, 19.161], [9.351, 0.516, 17.501], [-0.082, 0.387, 21.432], [6.637, 7.387, 22.803], [5.485, 2.137, 23.242], [4.046, 2.135, 21.723], [2.677, 9.129, 23.185], [9.205, 9.368, 19.595], [0.233, 5.638, 23.248], [3.454, 0.99, 15.625], [5.486, 5.64, 23.242], [4.149, 5.398, 19.624], [2.973, 7.234, 18.117], [6.638, 3.888, 22.808], [2.676, 5.632, 23.196], [9.587, 3.456, 14.522], [-0.081, 3.885, 21.436], [9.303, 2.137, 21.715], [1.36, 7.384, 19.198], [2.64, 0.386, 21.237], [5.166, 3.885, 21.426], [2.677, 2.128, 23.201], [-0.168, 7.576, 17.943], [9.304, 5.637, 21.711], [5.799, 8.911, 14.767], [0.234, 2.134, 23.252], [5.182, 0.502, 17.82], [2.48, 4.589, 16.623], [0.909, 2.013, 15.754], [7.316, 5.607, 14.566], [3.478, 6.324, 16.245], [10.267, 3.847, 19.088], [4.237, 9.121, 19.65], [8.387, 7.263, 18.84], [5.167, 7.383, 21.417], [4.048, 5.633, 21.722], [2.643, 7.373, 21.236], [7.924, 2.141, 23.18], [5.092, 7.328, 19.021], [6.93, 2.422, 18.772], [9.636, 3.685, 17.249], [1.386, 7.382, 22.822], [1.384, 3.882, 22.828], [7.893, 3.887, 21.223], [9.311, 5.615, 19.647], [6.612, 7.25, 15.643], [7.893, 0.391, 21.223], [6.634, 0.388, 22.806], [6.626, 5.885, 19.253], [0.17, 0.342, 19.04], [7.925, 9.138, 23.173], [2.851, 3.985, 18.646], [1.381, 2.631, 18.874], [8.701, 4.931, 15.843], [2.641, 3.875, 21.244], [0.235, 9.135, 23.249], [4.05, 9.134, 21.714], [7.466, 2.949, 15.859], [1.386, 0.383, 22.824], [1.971, 0.485, 17.699], [-0.079, 7.388, 21.428], [5.94, 3.978, 19.297], [5.486, 9.137, 23.236], [7.925, 5.641, 23.175], [1.426, 9.357, 19.527], [7.896, 7.385, 21.22], [2.395, 7.54, 15.253], [9.515, 1.993, 19.685], [5.164, 0.387, 21.421], [9.285, 1.857, 15.96], [3.593, 0.377, 18.945], [4.803, 3.803, 17.607], [0.04, 8.044, 15.435], [1.126, 4.097, 14.841], [5.202, 7.169, 17.08], [6.777, 8.525, 18.789], [8.481, 0.838, 14.518], [5.916, -0.292, 12.217], [7.744, 9.49, 13.72], [7.446, 1.651, 11.914], [-0.105, 5.836, 15.362], [8.282, 8.437, 15.491], [7.38, 0.269, 18.956], [1.971, 4.294, 12.983], [3.605, 9.376, 14.567], [4.868, 6.19, 14.821], [5.414, 2.128, 16.235], [7.942, 6.353, 17.079], [5.705, 1.966, 13.77], [5.574, 5.938, 12.809], [7.714, 2.942, 13.507]]}, "notes_on_the_results": {"known_limit": "Where our DFT code holds a lanthanide's 4f shell in the core, it uses pslibrary's PAW files with an added f projector. That projector was set by agreement with VASP, so a repeat in VASP isn't wholly independent. "}, "run_times": ["melt and quench of 2 cells with the learned potential PET-MAD, 64 runs (164 atoms): 2,358 to 5,002 s each on 4 vCPUs (AMD EPYC, Intel Xeon).", "r²SCAN relaxation in our DFT code, 128 runs (164 atoms): 153 to 1,364 s each on 16 vCPUs (AMD EPYC, Intel Xeon).", "HSE06 single point in our DFT code, 4 runs (164 atoms): 832 to 1,126 s each on 16 vCPUs (AMD EPYC, Intel Xeon)."]}